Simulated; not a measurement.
{"formula": "CeEuAu2", "space_group": "P2_1/m", "property": "electric field gradients and quadrupole couplings", "method": {"name": "r²SCAN", "program": "dft", "known_error": "These runs use the DFT code's usual PAW data, as the ground state did."}, "notes": ["The gradients are for atoms at rest. Vzz is the tensor's principal value of largest size. A coupling is the size of eQVzz/h, for the isotope's tabulated quadrupole moment Q (Stone, IAEA, INDC(NDS)-0833, 2021). A site's number counts its element's sites in the structure's order.", "Spin–orbit coupling is left out, which can move the gradients at and beside Ce, Eu and Au. In our tests it moved some heavy elements' by next to nothing, and Bi's in Bi₂Se₃ by over half.", "We haven't compared a gradient at Eu with measurement, so the known error doesn't cover it.", "The gradients are those of the magnetic state, whose order, uneven filling of the orbitals or slight distortion can give a site a gradient or an asymmetry that the structure's symmetry forbids. Where it makes a site's atoms differ, the largest is given. An NQR line leaves out the hyperfine field of that order, which would split it.", "The remaining notes are on the crystal's structure and ground state.", "r²SCAN leaves the 4f electron of trivalent Ce at the Fermi level, which can make an insulator a metal. A partly filled 4f shell has several states in r²SCAN, and a calculation can end in one that is up to 0.1 eV per atom above the lowest. r²SCAN puts Eu's filled 4f levels too high, which narrows the gap of a compound of divalent Eu or closes it, and its volume can be 5% too small.", "r²SCAN can give a metal moments that are too large, or that the real one lacks, and can choose the wrong order."], "caution": "Some of these results are doubtful; see the notes after them.", "structure": {"cell": {"a": 5.897, "b": 4.8, "c": 7.592, "beta": 91.86}, "sites": [["Ce", "2e", 0.1451, 0.25, 0.3153], ["Eu", "2e", 0.3549, 0.25, 0.8136], ["Au", "2e", 0.656, 0.25, 0.4649], ["Au", "2e", 0.8561, 0.25, 0.9565]], "relaxed_in": "r²SCAN", "starting_structure": "a calculated one from the Open Quantum Materials Database"}, "values": {"sites": {"Ce": {"Vzz_1e21_V_per_m2": null}, "Eu": {"Vzz_1e21_V_per_m2": 7.54, "asymmetry": 0.79, "isotope": "151Eu", "quadrupole_coupling_size_MHz": 165, "highest_NQR_line_MHz": 45.0}, "Au1": {"Vzz_1e21_V_per_m2": 14.5, "asymmetry": 0.54, "Vzz_axis": "at 89° to its shortest bond (to Au)", "isotope": "197Au", "quadrupole_coupling_size_MHz": 191, "highest_NQR_line_MHz": 100}, "Au2": {"Vzz_1e21_V_per_m2": -15.4, "asymmetry": 0.83, "Vzz_axis": "along b", "isotope": "197Au", "quadrupole_coupling_size_MHz": 204, "highest_NQR_line_MHz": 113}}}, "ground_state": {"method": "r²SCAN", "program": "dft", "energy_above_hull_meV_per_atom": 8, "magnetic_order": "ferromagnetic"}, "notes_on_the_results": {"notes": ["In 10²¹ V/m², Vzz comes out as +7.07 (asymmetry 0.16) at Ce. That isn't given as a value, since the f shell may be partly filled, and this calculation can't be relied on for which of its orbitals are filled.", "By Löwdin's projections in the DFT code, Au1's d orbitals hold 9.58 electrons, and dxy + dx²−y² − (dxz + dyz)/2 − dz² is −0.02, with z along the axis of Vzz; Au2's d orbitals hold 9.61 electrons, and dxy + dx²−y² − (dxz + dyz)/2 − dz² is +0.01, with z along the axis of Vzz. These counts move charge from anions to cations, so they compare only between sites with like neighbours, and to about 0.03 electron. A positive imbalance makes Vzz more positive, but uneven p orbitals, which aren't counted, often outweigh it.", "The gradient at Au1 and Au2 is less sure than the known error says. Those of linear gold(I) were 11 to 38% too small, and those of square-planar gold(III) up to 1.9 mm/s off, most of all where the measured one is near zero.", "At Eu, a coarser mesh of k-points may change the gradient by up to a quarter, or by 0.04 × 10²¹ V/m² where it is small.", "Where the asymmetry is near 1, Vzz's sign and axis say little.", "The remaining notes are on the crystal's structure and ground state.", "A further run with spin–orbit coupling ended with markedly other moments than the ground state's, which may or may not be the coupling's doing."]}, "run_times": {"this_property": ["r²SCAN single point with electric field gradients (8 atoms, 1,848 k-points, spin-polarised): 4.5 min on 16 vCPUs (Intel Xeon).", "r²SCAN single point with electric field gradients on a coarser k-mesh as a check (8 atoms, 864 k-points, spin-polarised): 1.7 min on 16 vCPUs (Intel Xeon).", "r²SCAN single point (8 atoms, 420 k-points, spin-polarised): 5.8 min on 16 vCPUs (Intel Xeon).", "Together these used 3.2 vCPU-hours."]}}